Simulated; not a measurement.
{"formula": "PdVS2", "space_group": "R-3m", "property": "magnetic ground state among collinear orders", "method": {"name": "r²SCAN", "program": "dft", "known_error": "On metals of V to Ni other than oxides and halides in our tests, it told rightly whether a magnet has a net moment or is an antiferromagnet in 82 of 96, made strong magnets' net moments 14% too large on average, and gave moments to 13 of 22 that have no magnetic order. Its competing phases and elements may have used any of our builds. Put on one zero, their energies agreed within 0.13 meV per atom in nine of ten, but about one magnetic run in fifty ended in another state."}, "notes": ["The moments are spins alone, and a site's is that within a sphere whose radius is about 0.4 of its atom's shortest bond.", "Plain r²SCAN's moments in the antiferromagnetic metals that we tested were about right where the measured ones are large, but 1 to 2 μB too high where those are about 2 μB or less. Plain r²SCAN also gives moments, small or large, to many metals that have no magnetic order.", "Without a U, r²SCAN can turn an insulating sulfide or selenide with moments into a metal, as r²SCAN did GaV₄S₈ in our tests, though most such metals had no gap in HSE06 either."], "caution": "Some of these results are doubtful; see the notes after them.", "values": {"magnetic_order": "antiferromagnetic", "kind_of_order_is_decided_in_this_method": true, "net_moment_μB_per_formula_unit": 0.0, "site_moments_μB": {"Pd": [0.03, -0.03], "V": [0.91, -0.91]}, "list_of_orders": [{"order": "the ground state's order (spins opposed in 2/3 of the V–V pairs at 3.19 Å and 2/3 at 7.70 Å)", "energy_meV_per_magnetic_atom": -34}, {"order": "spins opposed in 2/3 of the V–V pairs at 3.19 Å and 1/3 at 7.70 Å", "energy_meV_per_magnetic_atom": -22}, {"order": "no moments", "energy_meV_per_magnetic_atom": 0}]}, "structure": {"cell": {"a": 3.187, "c": 22.424}, "sites": [["Pd", "3a", 0, 0, 0], ["V", "3b", 0, 0, 0.5], ["S", "6c", 0, 0, 0.1019]], "relaxed_in": "r²SCAN", "starting_structure": "a calculated one from the Alexandria database"}, "ground_state": {"method": "r²SCAN", "program": "dft", "energy_above_hull_meV_per_atom": 137}, "notes_on_the_results": {"notes": ["By their coarse meshes of k-points, the list's energies can be several meV off.", "Another structure of this formula, one from OQMD in space group P6_3/mmc, lies 45 meV per atom below the crystal.", "Spins are opposed in 2/3 of the V–V pairs at 3.19 Å. The spins form alternating (012) layers, 2.7 Å apart.", "This is the lowest state found from 11 collinear starts. The list's distances and energies, per V, are from rougher runs with fewer k-points, on one structure close to the final one. With the two compared states relaxed and with the full k-points, this state lies 13.6 meV per V below the state without moments.", "This order opposes as many of the nearest spins as it can, but they form triangles, whose three spins can't all be opposed. So a non-collinear order, which this search leaves out, may be lower.", "In its magnetic order, a distortion strains the crystal by up to 0.4%, which is averaged out in the structure that is given."]}}